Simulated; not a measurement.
{"formula": "HgCd3Se4", "space_group": "P-43m", "property": "point defect", "of": {"defect": "interstitial H"}, "method": {"name": "r²SCAN+rVV10 supercell at one k-point, searched from several starting structures in PBEsol, corrected for its size, and set against HSE06's band edges", "program": "VASP 6.6.1, with our DFT code for the band edges and the permittivity, and pydefect 0.10.1 for the correction", "known_error": "Hydrogen's levels were 0.07 eV from measured ones on average in eight semiconductors; formation energies were 0.5 eV off for Schottky and Frenkel pairs, nearly all in halides, and a like calculation of neutral oxygen vacancies was 0.8 eV off."}, "notes": ["Charges from +1 to −1 were calculated, in a supercell of 48 atoms whose images lie 10.6 Å apart. There, at one mean-value k-point, away from Γ, VASP relaxed ten defect structures with PBEsol, and then, with r²SCAN+rVV10, the best at each charge that the defect held. A relaxation stops, often at its first step in the second functional, once it is predicted to gain under 4 meV more in the first or 8 meV in the second, and that gain is counted. One that runs out of steps may have up to 50 meV left. The size correction (after Kumagai and Oba) uses a static permittivity of 13.1.", "H₂ is taken as no richer than at 1000 K and 1 bar, and all else is at 0 K.", "Only its likeliest places were calculated, so a lower one may have been missed. Only the nearest neighbours are listed, so longer bonds may be left out.", "The remaining notes are on the crystal's structure and ground state.", "Without spin–orbit coupling, a narrow gap in r²SCAN+rVV10 of a compound of Sb, Te, Hg or Tl can be too wide as well as too narrow.", "With spin–orbit coupling a gap in r²SCAN+rVV10 is usually too narrow, so it needn't be nearer the real one than the gap without."], "caution": "Some of these results are doubtful; see the notes after them.", "values": {"host_band_gap_eV": 1.07, "stable_charges": [1, 0], "transition_levels": [{"charges": "+1/0", "above_valence_band_eV": 1.06, "below_conduction_band_eV": 0.01, "kind": "shallow donor"}], "formation_energy_with_fermi_level_at_valence_band_top_eV": {"+1": 0.55, "0": 1.61}, "formation_energy_with_fermi_level_in_mid_gap_eV": 1.08, "growth_for_these_energies": {"favours_the_defect": "most", "chemical_potentials_from_elements_at_0_K_eV": {"H": -0.71}, "in_equilibrium_with": ["H₂ gas at 1000 K and 1 bar"]}}, "structure": {"cell": {"a": 6.112}, "sites": [["Hg", "1a", 0, 0, 0], ["Cd", "3c", 0, 0.5, 0.5], ["Se", "4e", 0.2516, 0.2516, 0.2516]], "relaxed_in": "r²SCAN+rVV10", "starting_structure": "a calculated one from the Alexandria database"}, "ground_state": {"method": "r²SCAN+rVV10", "program": "our DFT code", "energy_above_hull_meV_per_atom": 9, "magnetic_order": "none"}, "notes_on_the_results": {"notes": ["Aligned by the mean electrostatic potential, HSE06's valence-band top lies 0.26 eV below r²SCAN+rVV10's, and its conduction-band bottom 0.26 eV above r²SCAN+rVV10's, whose gap is 0.55 eV with the supercell's settings. These values leave out spin–orbit coupling, which narrows the ground state's gap by 0.11 eV. Unless it is said below, a deep level stays put while those edges move, so its depth changes by that edge's shift.", "The level (+1/0) is shallow: no deeper state of its electron was found by a search that began in PBEsol, and a hydrogen-like model with a calculated band mass of 0.083 free-electron masses binds it by under 0.01 eV.", "At a charge of +1, it has 1 Se at 1.49 Å.", "With the Fermi level at the valence-band top, the formation energy is 3.58 eV at a charge of −1. By these runs that charge is never stable, and in a larger cell the defect may not keep it."]}, "run_times": {"this_property": ["Our DFT code, r²SCAN single point, 2 runs (8 atoms): 7 s (54 k-points) and 10 s (256 k-points) on 4 vCPUs (AMD EPYC).", "Our DFT code, r²SCAN single point with band energies, 2 runs (8 atoms, 5×5×5 k-mesh): 6 s (bands at 2 k-points) and 14 s (bands at 36 k-points) on 4 vCPUs (AMD EPYC).", "Our DFT code, HSE06 single point (8 atoms, 5×5×5 k-mesh): 26 s on 16 vCPUs (AMD EPYC).", "Our DFT code, r²SCAN single point with band energies (8 atoms, 5×5×5 k-mesh, bands at 4 k-points): 6 s on 4 vCPUs (Intel Xeon 6975P-C).", "Our DFT code, r²SCAN DFPT Γ-point phonons, permittivity and Born charges with their ground state (8 atoms, 256 k-points, further k-points of its own for the field's response): 2.3 min on 4 vCPUs (AMD EPYC 9R45).", "pydefect, finite-size charge corrections, 12 runs: 2 to 6 s each on 4 vCPUs (Intel Xeon), summing to 41 s.", "Its runs, timed or not, include those on the perfect crystal, and any on an element, but not those behind its hull of competing phases."]}}